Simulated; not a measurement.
{"formula": "BiSb3Te6", "space_group": "R-3m", "property": "vacancy", "of": {"defect": "Te vacancy", "site": ["Te", "18h", 0.1621, 0.8379, 0.1192], "charge": 0}, "method": {"name": "r²SCAN+rVV10 supercell, relaxed in a fixed cell", "program": "dft", "known_error": "In 25 pure metals the vacancy's energy was 0.3 eV from the measured one on average and up to 1.1 eV off, and five vacancies other than O's in compounds with a gap were 0.2 to 1.1 eV too low; no alloy or metallic compound was checked, and of magnetic compounds only two oxides, whose O vacancies were 0.3 and 0.9 eV too high."}, "notes": ["It is in a supercell of 60 atoms that repeats every 11.5 Å.", "In the compound the chemical potential of Te is at most its element's, and wherever it is lower, the vacancy costs less by as much.", "Only the neutral defect was calculated, though in a crystal with a gap a charged one may cost less.", "An element's sites are numbered in the order in which the structure lists them.", "The values leave out spin–orbit coupling.", "The remaining notes are on the crystal's structure and ground state.", "The ground state's band edges weren't searched for again with spin–orbit coupling, so its gap with that may be too wide. The ground state's two gaps alone don't show whether spin–orbit coupling has inverted the bands.", "Without spin–orbit coupling, the gap in r²SCAN+rVV10 of a compound of Pb, Bi or Po can be far wider than the real one, as it is in PbTe and Bi₂Te₃.", "With spin–orbit coupling a gap in r²SCAN+rVV10 is usually too narrow, unless the bands are inverted, so it needn't be nearer the real one than the gap without."], "values": {"formation_energy_with_its_atom_put_in_its_element_eV": 1.61, "the_same_with_no_atom_moved_eV": 1.79, "element_as": "trigonal Te (space group P3_121)", "change_of_net_moment_muB": 0.0}, "structure": {"cell": {"a": 8.628, "c": 31.106}, "sites": [["Bi", "6c", 0, 0, 0.3984], ["Sb", "18h", 0.1659, 0.8341, 0.9363], ["Te", "3a", 0, 0, 0], ["Te", "6c", 0, 0, 0.2162], ["Te", "9e", 0.5, 0, 0], ["Te", "18h", 0.1621, 0.8379, 0.1192]], "relaxed_in": "r²SCAN+rVV10", "starting_structure": "an ordered model of a disordered alloy, made by putting other elements into a structure from the Materials Project or the Crystallography Open Database and relaxing it with the learned potential PET-OMat"}, "ground_state": {"method": "r²SCAN+rVV10", "program": "dft", "energy_above_hull_meV_per_atom": 0, "magnetic_order": "none"}, "notes_on_the_results": {"notes": ["Of the sites that DFT relaxed, the cheapest is Te4.", "Relaxing moves the nearest atoms: 2 Sb by between 0.26 Å inwards and 0.20 Å outwards; 1 Bi by 0.33 Å inwards. The only distance that shortens by 0.4 Å or more, to under 3.6 Å, is Bi–Sb, from 4.31 to 3.55 Å.", "The crystal's gap in r²SCAN+rVV10 is 0.37 eV, and the vacancy leaves no level deep in it, and no free electrons or holes. Its filled levels lie in the valence band or near it, so any electrons that it frees lie that low, which doesn't rule out a deep donor.", "A learned potential (PET-OMat) gave DFT its first guesses, and found no other low minimum by pushing the atoms around this vacancy. From the undistorted crystal, DFT reached the same energy. Also relaxed: Te2, 0.04 eV higher (its largest move is Sb's 0.30 Å); Te3, 0.34 eV higher (its largest move is Bi's 0.16 Å); Te1, 0.34 eV higher (its largest move is Te's 0.13 Å and its highest filled level lies about 0.1 eV above the valence band)."]}, "run_times": {"this_property": ["The learned potential PET-OMat, relaxations of a supercell with a vacancy (59 atoms, 4 defect positions): 61 s on 16 vCPUs (AMD EPYC).", "r²SCAN+rVV10 relaxation in a fixed cell, 6 runs (6 k-points): from 40 s (59 atoms, 5 steps) to 1.9 min (59 atoms, 9 steps) on 16 vCPUs (AMD EPYC), summing to 7.8 min.", "r²SCAN+rVV10 single point, 17 runs: from 16 s (20 atoms, 72 k-points) to 2.0 min (59 atoms, 24 k-points) on 16 vCPUs (AMD EPYC), summing to 18 min.", "r²SCAN+rVV10 single point (20 atoms, 18 k-points): 21 s on 4 vCPUs (AMD EPYC).", "Together these used 7.1 vCPU-hours.", "Its runs, timed or not, include those on the perfect crystal, but not any shared ones behind its element's energy."]}}